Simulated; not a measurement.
{"formula": "CaZn(CO3)2", "space_group": "R-3", "property": "point defect", "of": {"defect": "N on O's site"}, "method": {"name": "HSE06 supercell at one k-point, with the atoms held where r²SCAN left them after a search in PBEsol, and corrected for its size", "program": "VASP 6.6.1, with our DFT code for the band gap and the permittivities, and pydefect 0.10.1 for the correction"}, "notes": ["Charges from +1 to −1 were calculated, in a supercell of 80 atoms whose images lie 9.6 Å apart. There, at one mean-value k-point, away from Γ, VASP relaxed nine defect structures with PBEsol, and then, with r²SCAN, the best at each charge that the defect held. A relaxation stops, often at its first step in the second functional, once it is predicted to gain under 4 meV more in the first or 8 meV in the second, and that gain is counted. One that runs out of steps may have up to 50 meV left. The size correction (after Kumagai and Oba) uses a static permittivity of 8.0 to 9.9 by axis.", "Only the nearest neighbours are listed, so longer bonds may be left out.", "The remaining notes are on the crystal's structure and ground state.", "The gap in r²SCAN is typically 20 to 30% too narrow, by our tests."], "caution": "Some of these results are doubtful; see the notes after them.", "structure": {"cell": {"a": 4.812, "c": 16.017}, "sites": [["Ca", "3a", 0, 0, 0], ["Zn", "3b", 0, 0, 0.5], ["C", "6c", 0, 0, 0.2423], ["O", "18f", 0.0275, 0.2799, 0.2436]], "relaxed_in": "r²SCAN", "starting_structure": "a calculated one from the Materials Project"}, "values": {"host_band_gap_eV": 6.18, "stable_charges": [0, -1], "further_charges_may_be_stable": true, "transition_levels": [{"charges": "0/-1", "above_valence_band_eV": 2.86, "below_conduction_band_eV": 3.32}]}, "ground_state": {"method": "r²SCAN", "program": "our DFT code", "energy_above_hull_meV_per_atom": 1, "magnetic_order": "none"}, "notes_on_the_results": {"notes": ["VASP then ran HSE06 on three of the defect's structures and on the perfect cell, with the atoms held. Those are the states that were stable in r²SCAN or might become so, and the hybrid hasn't tested any other charge. The valence-band top is the perfect cell's highest level, moved by r²SCAN's step from its k-point to the true top, and the gap of 6.2 eV is HSE06's by our DFT code.", "The study in r²SCAN has these doubts. At a charge of +1, but for the move of the valence-band top to HSE06's, holes are bound hardly more deeply than in the perfect crystal, if at all, and may lie on the host. So that charge isn't counted. Whether a charge more positive than 0 is stable isn't known, since that turns on an energy that this method can't give. The hybrid ran only on its structures, so a level beside a charge of +1 isn't settled here either.", "As the Fermi level rises through the gap, the defect's charge goes from 0 to −1. (0/−1) lies 2.86 eV above the valence-band top and 3.32 eV below the conduction-band bottom. No positive state was found to be stable in the gap (though the crossing (+1/0) lies only 0.27 eV inside the valence band).", "Counting from the valence-band top, the study from r²SCAN's energies, in the same gap, has (+1/0) at 0.41 eV; (0/−1) at 2.88 eV. Not all of that study's levels are settled.", "At a charge of −1, it has 1 C at 1.28 Å and 1 Zn at 1.92 Å, where O had 1 C at 1.29 Å and 1 Zn at 2.10 Å. At a charge of 0, with one unpaired electron and 75% of the atoms' spin on one N, it has 1 C at 1.31 Å, where O had 1 C at 1.29 Å.", "At a charge of +1, HSE06 leaves a force of 1.2 eV/Å, net of any in the perfect cell, on an atom of a localised state that misses being stable by 0.27 eV, so that state might gain up to some tenths of an eV by relaxing.", "HSE06 often makes so wide a gap too narrow, by a few tenths of an eV or, in the widest, by over 2 eV, so levels may lie further from one edge or both than is given, and one just inside the true gap may be missed."], "on_the_method": {"known_error": "Only two deep acceptors' levels were checked, which were 0.06 and 0.13 eV deeper than measured."}}, "run_times": {"this_property": ["Our DFT code, r²SCAN single point (10 atoms, 98 k-points): 5 s on 4 vCPUs (AMD EPYC).", "Our DFT code, HSE06 single point with band energies (10 atoms, 4×4×4 k-mesh, bands at 2 k-points): 18 s on 16 vCPUs (AMD EPYC).", "Our DFT code, r²SCAN single point with band energies (10 atoms, 196 k-points, bands at 4 k-points): 7 s on 4 vCPUs (AMD EPYC).", "Our DFT code, r²SCAN DFPT Γ-point phonons, permittivity and Born charges with their ground state (10 atoms, 98 k-points, further k-points of its own for the field's response): 14 s on 16 vCPUs (AMD EPYC).", "pydefect, finite-size charge corrections, 10 runs: 1 to 2 s each on 4 vCPUs (AMD EPYC), summing to 19 s.", "Its runs, timed or not, include those on the perfect crystal, and the semilocal search for the defect's structures."]}}